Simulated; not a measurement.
{"material": "amorphous Si₀.₈Al₀.₂O₁.₃₈N₀.₃₅ on monolayer MoS₂", "family": "amorphous insulators on monolayer channels", "design": {"channel": "MoS2", "host": "Si", "guest": "Al", "share": 0.2, "nitrogen": 0.2}, "what": "one cell of amorphous Si₀.₈Al₀.₂O₁.₃₈N₀.₃₅", "formula": "Al9N15O61Si35", "method": "Quenched from the melt with the learned potential PET-MAD, which also gave the vibrations, and relaxed with its cell in r²SCAN (our DFT code). The gap with vibrations is from one snapshot, so its difference from the gap at rest is noisy. A gap is at Γ. It passes over one filled level for every 20 anions, and up to as many empty ones that are spread over fewer than ten atoms. The optical permittivity is from r²SCAN in VASP.", "check_against_measurements": {"summary": "This method failed its check, against 20 barriers for holes by photoemission on MoS₂ and WS₂ of one or more layers. A change of insulator was 1.31 eV off (root mean square), where 0.5 was allowed and predicting no change gives 1.28. The values were 1.0 eV off, and the worst, one each of TiO₂ and ZnO, 2.5 eV. Three changes of channel on silica were 0.95 eV off, against 0.57. Six conduction edges by internal photoemission were from 0.4 eV too low to 1.4 eV too high. These figures are from before hydrogen was tethered to the anions in the melt. The channel's gap, which the barrier for electrons subtracts, is unchecked, as are the density, the permittivity and the bonds.", "properties": {}}, "caveats": ["By our own rule, a cell is partly crystallised if its cations' strongest Bragg peak is over half a perfect crystal's. Glassy ones have 0.15 to 0.4 of it, and some lie between.", "The hybrid's gaps of these glasses can miss those of real films by about 2 eV either way. Silica's is 9.9 eV against a measured 8.9 (Afanas'ev and Stesmans, 2000)."], "quench_ps": 13.8, "partly_crystallised": false, "density_g_cm3": 2.537, "optical_permittivity_zz": 2.522, "gap_ev": {"r2scan": 4.396, "hse06": 5.373, "dielectric_dependent_pbe0": 7.505, "dielectric_dependent_pbe0_with_vibrations": 7.248}, "cations": {"Al": {"anions_around": 4.0, "median_bond_angstrom": 1.777}, "Si": {"anions_around": 4.057, "median_bond_angstrom": 1.643}}, "largest_force_left_ev_angstrom": 0.051, "structure_from_learned_potential": {"lattice_angstrom": [[11.663, 0.0, 0.0], [0.0, 11.663, 0.0], [0.0, 0.0, 11.663]], "sites_fractional": [["N", 0.1678, 0.4978, 0.6009], ["O", 0.5278, 0.2778, 0.4944], ["N", 0.1301, 0.5743, 0.8512], ["O", 0.4258, 0.0604, 0.5129], ["O", 0.9852, 0.811, 0.8023], ["O", 0.3622, 0.4312, 0.4507], ["O", 0.0331, 0.8723, 0.4537], ["Si", 0.8645, 0.564, 0.1107], ["O", 0.6869, 0.1126, 0.8974], ["O", 0.8513, 0.0089, 0.7929], ["O", 0.8063, 0.4774, 0.3573], ["N", 0.3732, 0.3031, 0.8642], ["O", 0.6777, 0.6728, 0.501], ["N", 0.5444, 0.1247, 0.6758], ["Si", 0.5631, 0.6406, 0.5696], ["N", 0.5488, 0.6962, 0.9573], ["Si", 0.421, 0.0419, 0.6684], ["Si", 0.1429, 0.8315, 0.5301], ["O", 0.4454, 0.9291, 0.9398], ["Si", 0.1167, 0.0479, 0.975], ["O", 0.9799, 0.3491, 0.6283], ["Si", 0.2334, 0.6939, 0.3209], ["Si", 0.3064, 0.4402, 0.3211], ["Si", 0.7898, 0.7551, 0.4945], ["Si", 0.953, 0.2079, 0.2471], ["O", 0.848, 0.7593, 0.6184], ["Si", 0.8889, 0.093, 0.6886], ["O", 0.0425, 0.182, 0.3534], ["O", 0.108, 0.0093, 0.8383], ["Al", 0.1217, 0.8609, 0.8073], ["Si", 0.1181, 0.3627, 0.616], ["Si", 0.4144, 0.7633, 0.6621], ["O", 0.3055, 0.7003, 0.712], ["O", 0.2592, 0.1271, 0.3798], ["Si", 0.9311, 0.9649, 0.1189], ["O", 0.2576, 0.0489, 0.9881], ["Al", 0.1493, 0.0582, 0.7006], ["O", 0.1284, 0.7688, 0.252], ["O", 0.936, 0.5849, 0.9968], ["N", 0.9001, 0.4032, 0.8516], ["Si", 0.7297, 0.9832, 0.5253], ["O", 0.9253, 0.087, 0.1841], ["Al", 0.552, 0.8437, 0.9985], ["N", 0.6244, 0.3538, 0.2553], ["O", 0.6633, 0.8936, 0.8813], ["Al", 0.6514, 0.1912, 0.778], ["O", 0.4053, 0.3487, 0.6647], ["O", 0.1758, 0.6566, 0.0628], ["N", 0.063, 0.9359, 0.0571], ["Si", 0.3264, 0.0129, 0.4122], ["Si", 0.4763, 0.3801, 0.7962], ["O", 0.3114, 0.4826, 0.9966], ["Al", 0.9903, 0.812, 0.3242], ["Al", 0.0986, 0.2963, 0.0506], ["N", 0.442, 0.9018, 0.6972], ["O", 0.7524, 0.6496, 0.0951], ["O", 0.7698, 0.4356, 0.6838], ["O", 0.4718, 0.3266, 0.0632], ["Si", 0.3044, 0.2574, 0.746], ["O", 0.1632, 0.2743, 0.519], ["O", 0.231, 0.8352, 0.9089], ["Si", 0.5613, 0.6184, 0.8353], ["Si", 0.4607, 0.3928, 0.5353], ["O", 0.2168, 0.3353, 0.3116], ["O", 0.2457, 0.2781, 0.0655], ["N", 0.9077, 0.6003, 0.7764], ["O", 0.6466, 0.0786, 0.4644], ["Si", 0.347, 0.3449, 0.0062], ["Al", 0.5957, 0.8668, 0.7426], ["O", 0.9432, 0.6014, 0.2216], ["O", 0.811, 0.2151, 0.7172], ["O", 0.7619, 0.8793, 0.4392], ["O", 0.3003, 0.8672, 0.1097], ["O", 0.8273, 0.9666, 0.0202], ["Si", 0.9929, 0.5212, 0.8832], ["O", 0.0159, 0.5402, 0.4327], ["O", 0.912, 0.8662, 0.2137], ["Al", 0.1864, 0.6085, 0.7151], ["O", 0.5699, 0.518, 0.0971], ["Si", 0.5283, 0.4044, 0.1682], ["O", 0.4506, 0.7163, 0.5326], ["O", 0.3952, 0.9649, 0.302], ["Si", 0.645, 0.6015, 0.0214], ["O", 0.0164, 0.2996, 0.1702], ["O", 0.8783, 0.7033, 0.3952], ["O", 0.058, 0.1698, 0.9799], ["Si", 0.1869, 0.5438, 0.9836], ["O", 0.8158, 0.4375, 0.1383], ["Si", 0.1081, 0.6013, 0.5184], ["O", 0.6736, 0.9205, 0.6329], ["N", 0.2994, 0.117, 0.7035], ["Si", 0.8753, 0.3476, 0.7181], ["O", 0.02, 0.1216, 0.669], ["Si", 0.1662, 0.231, 0.3872], ["O", 0.4093, 0.4428, 0.2338], ["O", 0.3565, 0.7455, 0.2806], ["N", 0.0727, 0.7019, 0.6248], ["N", 0.1948, 0.7057, 0.4595], ["O", 0.8355, 0.2642, 0.2931], ["O", 0.8416, 0.0507, 0.5667], ["O", 0.2327, 0.5567, 0.3017], ["Si", 0.7614, 0.3784, 0.2579], ["Si", 0.7636, 0.9986, 0.9022], ["Si", 0.3153, 0.9244, 0.9762], ["Si", 0.7983, 0.5101, 0.8029], ["O", 0.5225, 0.8541, 0.1468], ["Al", 0.1499, 0.8002, 0.0954], ["O", 0.6006, 0.3276, 0.7969], ["N", 0.5566, 0.7041, 0.7123], ["Si", 0.9077, 0.5674, 0.3515], ["O", 0.2535, 0.9183, 0.477], ["O", 0.5408, 0.5029, 0.567], ["O", 0.1548, 0.9069, 0.6589], ["Si", 0.4029, 0.8573, 0.2126], ["Si", 0.9491, 0.7176, 0.708], ["O", 0.0886, 0.439, 0.9975], ["N", 0.6847, 0.552, 0.8816], ["Si", 0.5466, 0.146, 0.5303], ["O", 0.1778, 0.3095, 0.7331], ["O", 0.468, 0.5169, 0.8069]]}, "structure_after_r2scan": {"lattice_angstrom": [[11.655, -0.117, -0.053], [-0.117, 11.571, 0.007], [-0.053, 0.007, 11.706]], "sites_fractional": [["N", 0.1655, 0.496, 0.6013], ["O", 0.5288, 0.2797, 0.4951], ["N", 0.1292, 0.5799, 0.8515], ["O", 0.4273, 0.0612, 0.5138], ["O", 0.9873, 0.8128, 0.7997], ["O", 0.3626, 0.4311, 0.4504], ["O", 0.0371, 0.8736, 0.4527], ["Si", 0.8637, 0.5637, 0.1108], ["O", 0.692, 0.1158, 0.9001], ["O", 0.8504, 0.0081, 0.793], ["O", 0.8009, 0.4768, 0.3552], ["N", 0.3708, 0.3036, 0.8638], ["O", 0.6775, 0.6728, 0.5003], ["N", 0.547, 0.1259, 0.6766], ["Si", 0.5632, 0.6436, 0.5701], ["N", 0.5505, 0.6968, 0.9572], ["Si", 0.4216, 0.0428, 0.6691], ["Si", 0.1435, 0.8278, 0.5316], ["O", 0.4472, 0.9339, 0.9443], ["Si", 0.1182, 0.0489, 0.9751], ["O", 0.9779, 0.3474, 0.6278], ["Si", 0.2317, 0.6911, 0.3203], ["Si", 0.3074, 0.4381, 0.3202], ["Si", 0.7907, 0.7562, 0.4925], ["Si", 0.951, 0.2089, 0.2452], ["O", 0.8498, 0.7609, 0.616], ["Si", 0.8888, 0.0926, 0.6893], ["O", 0.04, 0.1803, 0.351], ["O", 0.1121, 0.0096, 0.8392], ["Al", 0.1252, 0.8602, 0.8088], ["Si", 0.1166, 0.3594, 0.6155], ["Si", 0.4145, 0.7644, 0.6601], ["O", 0.3055, 0.6992, 0.7087], ["O", 0.2538, 0.1194, 0.3842], ["Si", 0.9323, 0.964, 0.1184], ["O", 0.2593, 0.0531, 0.9901], ["Al", 0.149, 0.0569, 0.7004], ["O", 0.1285, 0.7684, 0.2517], ["O", 0.9354, 0.584, 0.9976], ["N", 0.8991, 0.4028, 0.8501], ["Si", 0.7294, 0.9838, 0.5239], ["O", 0.9237, 0.0881, 0.1802], ["Al", 0.5513, 0.8452, 0.0007], ["N", 0.6209, 0.3475, 0.2538], ["O", 0.6618, 0.8957, 0.8813], ["Al", 0.6528, 0.193, 0.7813], ["O", 0.4054, 0.3481, 0.6646], ["O", 0.1784, 0.6584, 0.0637], ["N", 0.0645, 0.9365, 0.0584], ["Si", 0.3277, 0.0093, 0.4152], ["Si", 0.4763, 0.38, 0.7977], ["O", 0.3119, 0.4855, 0.9939], ["Al", 0.9935, 0.8128, 0.3241], ["Al", 0.0958, 0.2979, 0.05], ["N", 0.4428, 0.9025, 0.6988], ["O", 0.7547, 0.6511, 0.0943], ["O", 0.7687, 0.4343, 0.6823], ["O", 0.4689, 0.3271, 0.0623], ["Si", 0.3035, 0.257, 0.7446], ["O", 0.1603, 0.2715, 0.5185], ["O", 0.2338, 0.837, 0.911], ["Si", 0.5622, 0.6205, 0.8348], ["Si", 0.4606, 0.3931, 0.5357], ["O", 0.2202, 0.3285, 0.3112], ["O", 0.2425, 0.2816, 0.0657], ["N", 0.9073, 0.6014, 0.777], ["O", 0.6477, 0.0813, 0.4652], ["Si", 0.3448, 0.3467, 0.0046], ["Al", 0.5964, 0.8696, 0.7422], ["O", 0.9426, 0.601, 0.2225], ["O", 0.8099, 0.214, 0.7164], ["O", 0.762, 0.8807, 0.4372], ["O", 0.3006, 0.8718, 0.1125], ["O", 0.8291, 0.9635, 0.0191], ["Si", 0.9929, 0.522, 0.8847], ["O", 0.0113, 0.5357, 0.4331], ["O", 0.9134, 0.8656, 0.2144], ["Al", 0.1846, 0.6077, 0.7141], ["O", 0.5721, 0.5178, 0.0977], ["Si", 0.5271, 0.4033, 0.1679], ["O", 0.4516, 0.7185, 0.5313], ["O", 0.3971, 0.965, 0.3052], ["Si", 0.6459, 0.6023, 0.0203], ["O", 0.015, 0.3027, 0.1694], ["O", 0.8783, 0.7029, 0.3951], ["O", 0.0569, 0.1695, 0.9791], ["Si", 0.1886, 0.5472, 0.9821], ["O", 0.8121, 0.4362, 0.1375], ["Si", 0.1058, 0.598, 0.5175], ["O", 0.6731, 0.9194, 0.6303], ["N", 0.3, 0.1166, 0.7018], ["Si", 0.8742, 0.3473, 0.7171], ["O", 0.0206, 0.1219, 0.6724], ["Si", 0.1651, 0.2261, 0.3879], ["O", 0.4096, 0.4442, 0.2333], ["O", 0.355, 0.7444, 0.2805], ["N", 0.0719, 0.7005, 0.6223], ["N", 0.1921, 0.7026, 0.4576], ["O", 0.8344, 0.2634, 0.2919], ["O", 0.8433, 0.0508, 0.5664], ["O", 0.2312, 0.5526, 0.301], ["Si", 0.7577, 0.3754, 0.2564], ["Si", 0.7648, 0.9997, 0.9031], ["Si", 0.3171, 0.9288, 0.9793], ["Si", 0.7972, 0.5093, 0.802], ["O", 0.5227, 0.853, 0.1489], ["Al", 0.1509, 0.8018, 0.0967], ["O", 0.6001, 0.3287, 0.8012], ["N", 0.5572, 0.7056, 0.7116], ["Si", 0.9047, 0.5665, 0.351], ["O", 0.2604, 0.9112, 0.4827], ["O", 0.5402, 0.5046, 0.5696], ["O", 0.1562, 0.9056, 0.6599], ["Si", 0.4037, 0.858, 0.2145], ["Si", 0.9497, 0.7183, 0.7062], ["O", 0.0885, 0.4406, 0.9939], ["N", 0.6853, 0.5539, 0.8803], ["Si", 0.5494, 0.1476, 0.532], ["O", 0.1768, 0.307, 0.732], ["O", 0.4678, 0.5174, 0.807]]}, "run_times": ["r²SCAN and HSE06 on the channel in our DFT code, 2 runs (3 to 12 atoms): 8 to 30 s each on 16 vCPUs (AMD EPYC, Intel Xeon).", "melt, quench and vibrations of the glass with PET-MAD, 6 runs (120 atoms): 2,501 to 3,074 s each on 4 vCPUs (AMD EPYC).", "r²SCAN relaxation of the glass in our DFT code, 6 runs (120 atoms): 108 to 483 s each on 16 vCPUs (AMD EPYC, Intel Xeon).", "levels of the glass in our DFT code, once with HSE06 and twice with dielectric-dependent PBE0, 6 runs (120 atoms): 172 to 740 s each on 16 vCPUs (AMD EPYC, Intel Xeon).", "melt and quench of the film with PET-MAD, 16 runs (148 atoms): 1,527 to 3,148 s each on 4 vCPUs (AMD EPYC, Intel Xeon).", "relaxation of the sheet on the film with PET-MAD and D3, 16 runs (184 atoms): 386 to 922 s each on 4 vCPUs (AMD EPYC, Intel Xeon).", "r²SCAN+rVV10 relaxation of the stack in our DFT code, 16 runs (184 atoms): 56 to 193 s each on 16 vCPUs (AMD EPYC, Intel Xeon)."]}